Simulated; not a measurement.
{"material": "amorphous SiO₂/largely crystalline HfO₂ with an oxide layer of 75% Y and 25% Ti", "family": "dipole layers between amorphous silica and largely crystalline hafnia", "design": {"dopant": "Ti", "codopant": "Y", "share": 75}, "added_cations_1e14_per_cm2": {"Ti": 1.81, "Y": 5.44}, "method": "Learned potentials made this structure. NEP89 quenched the two films, and PET-MAD relaxed them, and then, with every mass set to 25 u, melted the middle of the stack at 5000 K, held it at 3200 K for 4.5 ps, cooled it to 1400 K in 9 ps and then to 100 K, and relaxed it. r²SCAN at 500 eV (PAW, Γ point, dipole correction) then relaxed it for up to 12 steps, towards 0.12 eV/Å. Atoms tagged 0 stayed where the potentials put them, and those tagged 2 moved as one body. The undoped stacks' and crystalline oxides' values were calculated beforehand in the DFT code, with the same PAW files. A threshold shift is the vacuum step of a blank, which is the same stack with a layer of HfO₂, less this stack's.", "check_against_measurements": "This method missed its check: for six elements, differences between mean shifts were 0.32 V off, where 0.25 was allowed and predicting no change gives 0.44. That supports a large change's direction, and not its size. The other quantities are unchecked. Measured with Ti alone, in other stacks: about +0.25 V for 1 nm of its oxide (Maeng et al., Applied Physics Letters 96, 082905, 2010). Measured with Y alone, in other stacks: −0.14 V for 0.1 nm of its oxide, and −0.22 V for 0.7 nm (Zheng et al., IEEE Transactions on Electron Devices, 2022).", "limits": "There is no silicon channel, gate metal or fixed charge, and the layer was put at the interface by hand. The potentials have no explicit long-range electrostatics. PET-MAD's energies favour large dipoles more than r²SCAN's do, so it probably exaggerates differences between layers. The slab's free faces can set its gap. The melt's height is fixed by an assumed volume for each oxide, which the added thickness mostly repeats.", "note": "This is one small glass. Its step scatters from glass to glass by 0.6 to 1.2 V, depending on the layer, so only the mean of many is a prediction. A state's shares are as the DFT code divides it among the atoms, and another division would give other shares.", "zero_of_the_shifts": "The blank only adds HfO₂ to HfO₂, which should shift nothing, yet its vacuum step lies 0.26 ± 0.05 V from that of the stack with no layer, for an unknown cause. So the zero of these shifts is unsure by about that much, and those from the blank were mostly more negative than the measured ones. This layer's mean shift is negative from the blank and positive from the stack with no layer, so the calculation doesn't show which way it moves a threshold.", "threshold_shift_of_all_cells_V": {"mean": -0.217, "standard_error": 0.07, "cells": 128, "mean_from_the_stack_with_no_layer": 0.047}, "r2SCAN": {"vacuum_step_hafnia_less_silica_eV": -0.206, "slab_gap_eV": 2.304, "highest_filled_state_shares": {"O": 0.95, "Si": 0.0, "Hf": 0.05, "Y": 0.0, "Ti": 0.0}, "lowest_empty_state_shares": {"O": 0.21, "Si": 0.02, "Hf": 0.01, "Y": 0.01, "Ti": 0.75}, "threshold_shift_V": -1.319, "largest_force_left_eV_per_angstrom": 0.924, "dopants": {"Ti": {"effective_coordination_number": 4.05, "oxygen_bond_angstrom": 1.866, "share_of_its_oxygens_on_Si": 0.33, "share_of_its_oxygens_on_Hf": 0.56}, "Y": {"effective_coordination_number": 5.1, "oxygen_bond_angstrom": 2.278, "share_of_its_oxygens_on_Si": 0.58, "share_of_its_oxygens_on_Hf": 0.54}}, "Si_O_Si_bridges": 39, "oxygens_on_one_Si": 19, "O_O_bonds": 0}, "structure_from_the_learned_potentials": {"cell_angstrom": [10.5, 10.5, 29.0], "elements": "O Si Si O O O Si O O O O Si O Si Si O Si Si O O O Si Si O O O O O O O O O Si O O O Si Si O O O Si O O O O Si O Si O Si O O O O Si O O Si Si O O Si Si O O Si O Si O O O Hf O O Hf O O Hf O O O Hf Hf Hf O O Hf O O Hf O O Hf O O O Hf O O O O O O Hf Hf O O O O O O O O O O O Hf Hf O O O O O O Hf Hf O O Hf O O Hf Hf Hf O O O O Hf O Hf Hf Hf O O O Y Y O Y Ti Y O O O Y O O O O O O Y Ti", "tags": "110111100111101011111011101101111001010000000011000001100111110010010000122122112221122122111222111111122111211212221221112122122211222221111221111111111111111111111", "positions_angstrom": [[1.575, 2.577, 9.582], [1.672, 8.108, 9.379], [0.545, 3.571, 8.784], [0.685, 2.212, 12.172], [10.368, 4.345, 10.163], [8.026, 2.139, 11.746], [4.71, 1.679, 11.507], [4.433, 6.752, 5.197], [5.133, 9.379, 5.693], [5.6, 9.515, 10.324], [4.855, 5.47, 9.431], [9.416, 7.61, 10.486], [9.794, 10.405, 12.717], [8.955, 9.348, 6.833], [1.052, 9.988, 15.255], [5.259, 4.156, 5.253], [4.289, 7.409, 13.575], [8.784, 6.567, 16.048], [6.958, 8.897, 12.592], [5.08, 1.53, 9.968], [7.861, 4.598, 12.336], [8.358, 6.497, 8.087], [5.623, 9.424, 11.962], [5.475, 3.13, 11.881], [2.724, 4.056, 11.542], [4.256, 7.725, 7.634], [8.497, 6.53, 9.705], [0.296, 7.352, 9.749], [6.817, 6.023, 8.011], [1.828, 9.556, 16.625], [9.958, 7.357, 15.24], [0.171, 4.738, 13.209], [5.919, 0.281, 9.362], [9.848, 2.943, 7.809], [9.446, 10.3, 8.047], [5.269, 0.511, 12.482], [4.066, 5.213, 5.631], [1.93, 2.726, 11.165], [5.896, 3.523, 7.663], [5.955, 1.586, 5.738], [10.474, 4.151, 5.52], [6.244, 3.152, 6.117], [1.408, 8.662, 7.87], [2.59, 8.597, 5.63], [10.284, 9.016, 5.908], [8.441, 7.936, 7.407], [7.111, 3.431, 11.428], [9.843, 1.025, 10.501], [6.064, 0.06, 6.351], [7.864, 3.404, 5.931], [1.165, 8.214, 6.337], [2.559, 4.74, 5.183], [1.379, 4.453, 7.686], [7.474, 0.63, 9.436], [3.067, 1.56, 11.636], [1.242, 4.994, 6.135], [0.971, 6.608, 6.166], [2.663, 6.807, 9.353], [9.522, 1.44, 12.184], [8.968, 0.042, 9.58], [8.875, 6.874, 17.632], [7.001, 4.005, 9.924], [9.262, 3.897, 6.595], [3.867, 6.323, 8.424], [1.93, 9.219, 10.495], [5.434, 0.229, 7.851], [4.122, 8.143, 6.036], [8.876, 9.096, 10.342], [6.134, 4.733, 8.724], [9.126, 5.378, 7.237], [7.634, 10.082, 6.194], [3.843, 5.244, 7.23], [7.171, 2.475, 18.415], [5.487, 7.688, 22.0], [5.486, 10.411, 21.807], [8.761, 1.295, 15.791], [8.986, 7.688, 21.999], [7.238, 5.202, 23.761], [1.892, 5.737, 19.544], [7.162, 1.168, 20.073], [8.989, 10.411, 21.807], [0.236, 2.761, 23.811], [8.986, 3.909, 23.388], [8.935, 10.5, 19.672], [0.724, 2.892, 14.554], [3.735, 5.202, 23.762], [8.984, 2.437, 21.999], [3.949, 4.55, 13.09], [3.736, 8.01, 23.814], [7.236, 2.76, 23.817], [8.888, 7.382, 19.473], [5.524, 6.39, 17.843], [1.112, 4.502, 15.934], [8.988, 9.158, 23.39], [0.237, 8.01, 23.813], [0.237, 10.453, 23.764], [3.142, 4.34, 18.166], [0.035, 2.556, 18.503], [1.401, 8.856, 14.103], [3.777, 6.242, 20.178], [0.011, 2.288, 16.364], [4.324, 8.541, 12.383], [0.142, 6.577, 20.156], [0.235, 5.203, 23.762], [1.987, 3.908, 23.388], [5.54, 5.498, 19.543], [0.972, 4.022, 19.249], [5.449, 1.034, 17.941], [7.236, 10.451, 23.764], [8.718, 0.953, 17.874], [7.18, 2.583, 16.342], [8.988, 5.162, 21.804], [4.091, 1.199, 20.165], [1.987, 10.411, 21.807], [5.487, 5.162, 21.805], [5.487, 2.437, 22.001], [7.272, 6.362, 20.146], [5.487, 3.909, 23.388], [7.236, 6.573, 22.288], [1.988, 1.17, 18.419], [1.542, 0.892, 14.506], [3.274, 5.921, 15.814], [1.987, 2.436, 21.999], [7.503, 9.042, 19.53], [3.736, 2.761, 23.814], [3.736, 1.322, 22.29], [3.699, 2.291, 18.485], [7.237, 8.01, 23.815], [1.986, 5.162, 21.805], [1.987, 9.158, 23.389], [10.411, 1.333, 20.098], [10.335, 9.118, 19.17], [0.236, 6.572, 22.287], [5.487, 9.158, 23.39], [0.235, 1.322, 22.289], [1.986, 7.688, 21.997], [3.736, 10.452, 23.765], [7.272, 0.201, 15.02], [9.938, 10.113, 15.532], [1.833, 9.516, 18.594], [4.369, 8.177, 14.966], [7.236, 1.322, 22.29], [3.736, 6.573, 22.287], [5.45, 10.313, 19.644], [9.558, 6.955, 11.985], [2.973, 6.437, 13.203], [3.931, 9.277, 18.791], [4.04, 7.625, 17.058], [1.258, 6.402, 14.612], [5.353, 6.145, 13.352], [1.526, 10.192, 12.345], [2.883, 4.265, 16.302], [8.424, 8.949, 14.144], [2.08, 7.401, 18.308], [5.575, 3.549, 19.023], [8.773, 3.474, 18.74], [5.477, 1.624, 15.446], [7.451, 7.18, 15.276], [2.652, 3.622, 14.241], [9.409, 2.127, 13.875], [5.312, 3.612, 14.398], [8.722, 5.0, 15.686], [3.73, 2.491, 16.467], [6.941, 5.073, 14.527], [9.698, 5.091, 11.781]]}, "structure_after_r2SCAN": {"cell_angstrom": [10.5, 10.5, 29.0], "elements": "O Si Si O O O Si O O O O Si O Si Si O Si Si O O O Si Si O O O O O O O O O Si O O O Si Si O O O Si O O O O Si O Si O Si O O O O Si O O Si Si O O Si Si O O Si O Si O O O Hf O O Hf O O Hf O O O Hf Hf Hf O O Hf O O Hf O O Hf O O O Hf O O O O O O Hf Hf O O O O O O O O O O O Hf Hf O O O O O O Hf Hf O O Hf O O Hf Hf Hf O O O O Hf O Hf Hf Hf O O O Y Y O Y Ti Y O O O Y O O O O O O Y Ti", "tags": "110111100111101011111011101101111001010000000011000001100111110010010000122122112221122122111222111111122111211212221221112122122211222221111221111111111111111111111", "positions_angstrom": [[1.603, 2.548, 9.485], [1.923, 8.334, 9.379], [0.545, 3.571, 8.784], [0.725, 2.245, 11.997], [10.376, 4.354, 10.119], [8.06, 2.108, 11.606], [4.737, 1.7, 11.458], [4.433, 6.752, 5.197], [5.133, 9.379, 5.693], [5.727, 9.589, 10.252], [4.863, 5.49, 9.43], [9.499, 7.845, 10.553], [9.848, 10.365, 12.477], [8.955, 9.348, 6.833], [1.116, 9.896, 14.894], [5.259, 4.156, 5.253], [4.363, 7.379, 13.366], [8.955, 6.468, 15.751], [6.982, 8.858, 12.483], [5.088, 1.6, 9.916], [7.905, 4.572, 12.313], [8.358, 6.497, 8.087], [5.677, 9.442, 11.868], [5.544, 3.132, 11.826], [2.831, 4.08, 11.298], [4.256, 7.725, 7.634], [8.972, 6.633, 9.582], [0.59, 8.206, 10.417], [6.817, 6.023, 8.011], [1.898, 9.422, 16.237], [10.112, 7.275, 14.973], [0.208, 4.793, 13.014], [5.949, 0.374, 9.327], [9.848, 2.943, 7.809], [9.446, 10.3, 8.047], [5.311, 0.527, 12.431], [4.066, 5.213, 5.631], [2.006, 2.745, 11.047], [5.896, 3.523, 7.663], [5.955, 1.586, 5.738], [10.474, 4.151, 5.52], [6.244, 3.152, 6.117], [1.408, 8.662, 7.87], [2.59, 8.597, 5.63], [10.284, 9.016, 5.908], [8.441, 7.936, 7.407], [7.176, 3.435, 11.391], [9.897, 1.044, 10.348], [6.064, 0.06, 6.351], [7.864, 3.404, 5.931], [1.165, 8.214, 6.337], [2.559, 4.74, 5.183], [1.379, 4.453, 7.686], [7.481, 0.826, 9.304], [3.11, 1.587, 11.581], [1.242, 4.994, 6.135], [0.971, 6.608, 6.166], [2.592, 6.818, 9.295], [9.586, 1.424, 12.018], [8.902, 0.108, 9.516], [9.066, 6.712, 17.332], [7.057, 4.072, 9.901], [9.262, 3.897, 6.595], [3.867, 6.323, 8.424], [2.684, 9.53, 10.123], [5.434, 0.229, 7.851], [4.122, 8.143, 6.036], [8.636, 9.157, 10.229], [6.134, 4.733, 8.724], [9.126, 5.378, 7.237], [7.634, 10.082, 6.194], [3.843, 5.244, 7.23], [7.245, 2.343, 18.036], [5.584, 7.542, 21.552], [5.583, 10.265, 21.358], [8.807, 1.196, 15.455], [9.084, 7.541, 21.55], [7.336, 5.055, 23.313], [2.008, 5.588, 19.118], [7.249, 1.024, 19.661], [9.086, 10.265, 21.359], [0.333, 2.614, 23.363], [9.084, 3.762, 22.94], [9.03, 10.349, 19.252], [0.805, 2.805, 14.295], [3.833, 5.056, 23.313], [9.082, 2.291, 21.55], [4.017, 4.563, 12.889], [3.833, 7.864, 23.365], [7.334, 2.614, 23.368], [9.007, 7.251, 19.136], [5.726, 5.955, 17.249], [1.276, 4.394, 15.682], [9.085, 9.011, 22.942], [0.334, 7.864, 23.364], [0.335, 10.306, 23.315], [3.319, 4.18, 17.765], [0.078, 2.455, 18.132], [1.435, 8.772, 13.726], [3.92, 6.146, 19.68], [0.079, 2.175, 16.064], [4.388, 8.53, 12.206], [0.275, 6.43, 19.727], [0.333, 5.056, 23.313], [2.085, 3.761, 22.94], [5.658, 5.309, 19.106], [1.138, 3.849, 18.832], [5.539, 0.892, 17.512], [7.334, 10.304, 23.315], [8.76, 0.84, 17.495], [7.223, 2.533, 15.966], [9.086, 5.015, 21.356], [4.196, 1.019, 19.738], [2.085, 10.264, 21.358], [5.585, 5.016, 21.357], [5.585, 2.291, 21.552], [7.339, 6.24, 19.7], [5.585, 3.762, 22.94], [7.334, 6.427, 21.839], [2.087, 0.953, 18.063], [1.598, 0.799, 14.16], [3.492, 5.744, 15.37], [2.085, 2.29, 21.55], [7.571, 8.92, 19.113], [3.834, 2.615, 23.366], [3.834, 1.175, 21.841], [3.754, 2.112, 18.091], [7.335, 7.863, 23.367], [2.083, 5.015, 21.357], [2.084, 9.011, 22.941], [10.49, 1.194, 19.675], [10.434, 8.976, 18.783], [0.333, 6.426, 21.839], [5.585, 9.012, 22.942], [0.333, 1.176, 21.84], [2.084, 7.542, 21.548], [3.834, 10.305, 23.316], [7.34, 0.088, 14.745], [10.014, 10.032, 15.223], [1.93, 9.368, 18.188], [4.406, 8.157, 14.761], [7.333, 1.176, 21.841], [3.834, 6.427, 21.839], [5.579, 10.148, 19.225], [9.423, 7.067, 11.986], [3.048, 6.449, 12.911], [4.052, 9.09, 18.382], [4.197, 7.386, 16.772], [1.4, 6.327, 14.378], [5.439, 6.121, 13.212], [1.577, 10.061, 11.971], [3.068, 4.087, 15.903], [8.565, 8.806, 13.884], [2.177, 7.211, 17.839], [5.66, 3.36, 18.683], [8.83, 3.376, 18.365], [5.532, 1.432, 15.124], [7.595, 7.153, 15.104], [2.662, 3.525, 13.88], [9.465, 2.084, 13.639], [5.202, 3.576, 14.303], [8.823, 4.91, 15.38], [3.702, 2.234, 16.09], [6.753, 5.051, 14.798], [9.644, 5.177, 11.695]]}, "run_times": ["melt and quench of 2 cells with the learned potential PET-MAD, 64 runs (165 atoms): 2,120 to 9,281 s each on 4 vCPUs (AMD EPYC, Intel Xeon).", "r²SCAN relaxation, 128 runs (165 atoms): 113 to 1,138 s each on 16 vCPUs (AMD EPYC, Intel Xeon).", "HSE06 single point, 4 runs (165 atoms): 720 to 931 s each on 16 vCPUs (Intel Xeon)."]}